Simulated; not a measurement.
{"formula": "SrZr2F10", "space_group": "C2/c", "property": "relaxed structure and formation energy", "method": {"name": "r²SCAN", "program": "dft", "known_error": "On oxides and halides in our tests, it missed measured formation enthalpies by 0.07 eV per atom and volumes by 1% on average. Its competing phases and elements may have used any of our builds. Put on one zero, their energies agreed within 0.13 meV per atom in nine of ten, but about one magnetic run in fifty ended in another state."}, "notes": ["A learned potential took the relaxation's first steps, and DFT finished it. No distortion of lower symmetry was looked for, except any that an order of spins or orbitals brings, so the crystal may be unstable against one.", "The hull is built from a list of measured and predicted phases of these elements, in the same method. Most of those were relaxed by a learned potential and then loosely by DFT, which in a few left the potential's cell as it was.", "In our tests the cohesive energies of 22 transition metals missed by 0.4 eV per atom on average, and a compound carries its elements' errors in proportion.", "A label such as F1 counts that element's sites, in the structure's order.", "The formation energy is relative to fcc Sr (ferromagnetic in r²SCAN, unlike the real metal; the moments lower that metal by about 8 meV per Sr atom), ω-Zr (lower in r²SCAN than its usual form) and F₂ molecules.", "Our list of phases has no other structure of this formula, so none was compared.", "The gap of a halide in r²SCAN is typically 25 to 35% too narrow, by our tests."], "values": {"formation_energy_eV_per_atom": -4.092, "energy_above_hull_meV_per_atom": 26, "cohesive_energy_eV_per_atom": 5.78, "band_gap_eV": 6.7, "gap_is_direct": true, "least_direct_gap_eV": 6.7, "density_g_per_cm3": 3.97, "volume_Å3_per_atom": 14.8, "magnetic_order": "none", "dimensions_of_bonding": 3, "is_polar": false, "nearest_neighbours_Å": {"Zr–F": 1.98, "Sr–F": 2.48}, "neighbours": {"Sr": "8 F (4 at 2.48, 2 at 2.50 and 2 at 2.92 Å) [2 more F at 3.18 Å]", "Zr": "7 F at 1.98 to 2.17 Å", "F1 and F2": "2 Zr at 2.11 Å (140 to 149° apart)", "F3, F5 and F6": "1 Zr at 1.98 to 2.00 Å and 1 Sr at 2.48 to 2.50 Å", "F4": "2 Zr at 2.16 and 2.17 Å (113° apart) and 1 Sr at 2.92 Å"}, "shortest_distances_of_other_pairs_Å": {"Zr–Zr": 3.61}, "lowest_mixture_of_other_formulas": [{"formula": "SrZrF6", "space_group": "Cmme", "share_of_atoms": 0.615, "formation_energy_eV_per_atom": -4.164, "structure_is_from": "the Materials Project"}, {"formula": "ZrF4", "space_group": "P2_1/c", "share_of_atoms": 0.385, "formation_energy_eV_per_atom": -4.045, "structure_is_from": "the Materials Project"}], "energy_above_that_mixture_meV_per_atom": 26}, "structure": {"cell": {"a": 5.801, "b": 15.696, "c": 8.803, "beta": 106.2}, "sites": [["Sr", "4e", 0, 0.0732, 0.25], ["Zr", "8f", 0.1866, 0.3487, 0.0855], ["F", "4e", 0, 0.3127, 0.25], ["F", "4e", 0, 0.8031, 0.25], ["F", "8f", 0.1325, 0.3634, 0.5693], ["F", "8f", 0.134, 0.2116, 0.0699], ["F", "8f", 0.1906, 0.0595, 0.0293], ["F", "8f", 0.2441, 0.4454, 0.2367]], "relaxed_in": "r²SCAN", "before_relaxation": {"source": "a guess, made by putting other elements into another crystal's structure, and relaxing or resizing it with learned potentials", "space_group": "C2/c", "cell": {"a": 5.805, "b": 15.805, "c": 8.744, "beta": 106.25}, "sites": [["Sr", "4e", 0, 0.0699, 0.25], ["Zr", "8f", 0.1863, 0.3481, 0.0848], ["F", "4e", 0, 0.3126, 0.25], ["F", "4e", 0, 0.8032, 0.25], ["F", "8f", 0.1306, 0.3636, 0.5733], ["F", "8f", 0.1337, 0.2119, 0.0705], ["F", "8f", 0.1857, 0.0599, 0.0269], ["F", "8f", 0.2418, 0.444, 0.2376]]}}, "notes_on_the_results": {"notes": ["Through its 8 F, Sr shares edges with 2 Zr, and corners with 6 Zr. Through its 7 F, Zr shares edges with 1 Sr and 1 Zr, and corners with 3 Sr and 2 Zr.", "The relaxed crystal is itself among the listed phases, one built by analogy with a form of BaZr₂F₁₀.", "No moments survive from a start with parallel spins.", "The band gap is direct, at Γ."]}, "run_times": {"relaxation_and_ground_state": ["The learned potential PET-MAD, first guess at the structure, which DFT may not use (26 atoms): 12 s on 4 vCPUs (Intel Xeon).", "r²SCAN single point (26 atoms, 24 k-points, spin-polarised): 28 s on 4 vCPUs (AMD EPYC).", "r²SCAN single point (26 atoms, 120 k-points): 11 s on 16 vCPUs (AMD EPYC).", "r²SCAN relaxation (26 atoms, 24 k-points, 6 steps): 11 s on 16 vCPUs (AMD EPYC).", "r²SCAN single point with band energies (26 atoms, 24 k-points, bands at 68 k-points): 18 s on 16 vCPUs (AMD EPYC).", "r²SCAN single point with band energies (26 atoms, 24 k-points, bands at 5 k-points): 18 s on 4 vCPUs (AMD EPYC).", "Together these used 15 vCPU-minutes."]}}